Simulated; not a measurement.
{"title": "The binding of Ti–Ti pairs in Al", "host": {"structure": "face-centred cubic", "space_group": "Fm-3m (225)", "sites_in_the_supercell": 108, "its_shortest_side_Å": 12.0}, "method": "Plane-wave PAW DFT in VASP 6.6.1, at 0 K and with no zero-point energy, in one periodic supercell of the ideal crystal. The learned potential PET-MAD proposed starts, and r²SCAN relaxed them. PBEsol and RPBE are single points on those structures, scaled to each one's own volume, and might themselves prefer others. r²SCAN is corrected to a denser k-mesh, on which the other two ran self-consistently. All three share r²SCAN's correction for elastic images. Relaxations were at a fixed lattice, at 420 eV on a 2×2×2 shifted mesh. The pairs' began shaken, and any symmetry that they nearly ended with was then made exact. The guests' values are from final single points at 500 eV, on a 4×4×4 shifted mesh in r²SCAN, with Gaussian smearing of 0.2 eV extrapolated to none. The denser mesh is 6×6×6 shifted, with r²SCAN's density held, so VASP warns of its stress and forces, which aren't used. The potential relaxed 15 placings of the pair, and r²SCAN 3 of those: the nearest few, and the potential's lowest. So a lower form, or a bound one further apart, can have been missed. Alone, Ti was first relaxed without spin, and then given a starting moment in the final point. No lone moment over 0.15 μB lasted, and the pairs ran without spin. A run with spin began with a few cycles of PBEsol+U, which aren't meant to converge, so that its moments started full. No value has a U.", "definitions": "A binding energy is the total energy of the two lone guests' cells, less that of the pair's cell and the perfect one, so it's positive where they attract. It's corrected for each cell's elastic energy with its periodic images, by point dipoles in an anisotropic continuum, from r²SCAN's stresses and stiffness in all three methods. Each guest is on the site that r²SCAN found lowest for it alone, of those listed as tried, and may shift in a pair. Only the lowest place of each sort is given, and another, such as a second kind of void, can lie within 0.03 eV. The host lacks only the atoms that the guests replace. No further vacancy, antisite or third guest takes part, and nothing precipitates, though any of those may lie far lower. Spins are collinear, with no spin–orbit coupling. A relaxation volume is that by which the free crystal would swell, and a moment is that in the atom's own sphere. A guest's neighbours are the host's atoms up to 0.35 Å beyond its nearest. A lone guest's offset of under 0.1 Å from its site may only be left from a shaken start.", "lab_check": "Pairs of two substitutional guests narrowly missed one of our marks against measurements. For five first-neighbour pairs of In in Cu and Ag, measured by perturbed angular correlation (tabulated by Baumvol et al., Phys. Rev. B 22, 5115), r²SCAN's mean error is 0.032 eV, or 29% of their mean binding, where the mark was 30%. But its mean error in their differences is 78% of the mean difference, where the mark was 70%. The sign is right in those five, and in five of six others of In in Ag (measured by Sternik and Królas). The sixth, In–Mn, attracts in the lab, while r²SCAN finds next to no binding. No other host, and no non-metal guest, was checked.", "known_errors": "The cell's size is probably the largest error. Going from 108 to 256 atoms moved r²SCAN's binding energy of the closest pair by 0.004 eV (2%) for Al–Al in Cu and 0.005 (10%) for Cu–Cu in Al, but by 0.08 (48%) for Ti–O in Al, whose greatest fell by 0.06 (60%). So one of under about 0.1 eV may be the cell's, even where the methods agree. Relaxing at the coarser settings can leave 0.02 eV, which is 20% of a weak binding of 0.1 eV. In five cases, denser meshes moved r²SCAN's by up to 0.024 eV (at most 14% of a case's largest), and the other two methods', with the shared correction, by up to 0.04 (at most 42%). In two, a higher cutoff with harder datasets moved them by up to 0.008 eV (5%). Those tests moved a lone guest's relaxation volume by up to 1.3 Å³ (20%). A harder search with the same potential, from another seed, found no lower pair in 6 of 6 cases. All these tests were in Al or Cu, but for one of the self-consistent mesh in Mo. Halving the smearing moves a binding energy by 0.005 eV on average (5% of a weak one), and by up to 0.025. No second code has repeated these values.", "host's_volume_per_atom_Å³": {"r²SCAN": 15.85, "PBEsol": 16.19, "RPBE": 16.76}, "lone_guests_in_r²SCAN": {"Ti": {"site": "in place of Al", "neighbours_Å": "12 Al at 2.80", "off_its_site_Å": 0.0, "Bader_charge": 0.92, "moment_μB": 0.0, "relaxation_volume_Å³": 0.8, "principal_elastic_dipoles_eV": [0.5, 0.5, 0.5]}}, "pairs": [{"distance_Å": 2.86, "binding_energy_eV": {"r²SCAN": -0.167, "PBEsol": -0.16, "RPBE": -0.158}, "of_which_the_corrections_eV": {"for_images": 0.001, "r²SCAN's_to_the_densest_mesh": -0.036}, "r²SCAN": {"their_sites'_distance_Å": 2.82, "shared_neighbours": 4, "host's_largest_move_Å": 0.04, "first Ti": {"neighbours_Å": "1 Al at 2.79, 8 Al at 2.80, 2 Al at 2.81", "off_its_site_Å": 0.02, "Bader_charge": 0.88}, "second Ti": {"neighbours_Å": "1 Al at 2.79, 8 Al at 2.80, 2 Al at 2.81", "off_its_site_Å": 0.02, "Bader_charge": 0.88}}}, {"distance_Å": 3.85, "binding_energy_eV": {"r²SCAN": 0.149, "PBEsol": 0.134, "RPBE": 0.129}, "of_which_the_corrections_eV": {"for_images": 0.027, "r²SCAN's_to_the_densest_mesh": 0.006}, "r²SCAN": {"their_sites'_distance_Å": 3.99, "shared_neighbours": 4, "host's_largest_move_Å": 0.04, "first Ti": {"neighbours_Å": "4 Al at 2.79, 4 Al at 2.80, 4 Al at 2.83", "off_its_site_Å": 0.07, "Bader_charge": 0.92}, "second Ti": {"neighbours_Å": "4 Al at 2.79, 4 Al at 2.80, 4 Al at 2.83", "off_its_site_Å": 0.07, "Bader_charge": 0.92}}}, {"distance_Å": 4.96, "binding_energy_eV": {"r²SCAN": 0.008, "PBEsol": 0.024, "RPBE": 0.02}, "of_which_the_corrections_eV": {"for_images": 0.001, "r²SCAN's_to_the_densest_mesh": 0.015}, "r²SCAN": {"their_sites'_distance_Å": 4.88, "shared_neighbours": 2, "host's_largest_move_Å": 0.04, "first Ti": {"neighbours_Å": "7 Al at 2.79, 2 Al at 2.80, 1 Al at 2.81, 2 Al at 2.83", "off_its_site_Å": 0.04, "Bader_charge": 0.91}, "second Ti": {"neighbours_Å": "7 Al at 2.79, 2 Al at 2.80, 1 Al at 2.81, 2 Al at 2.83", "off_its_site_Å": 0.04, "Bader_charge": 0.91}}}], "greatest_binding_energy_of_these_eV": {"r²SCAN": 0.149, "PBEsol": 0.134, "RPBE": 0.129}, "the_methods'_agreement": {"the_closest_form": "repels in r²SCAN, PBEsol and RPBE", "each_method's_lowest_form": "attracts in r²SCAN, PBEsol and RPBE", "methods_that_prefer_another_form_than_r²SCAN's_by_over_0.02_eV": "none"}, "pairing_constant": {"about": "The number of pairs over the product of the lone guests' numbers, all three counted per host atom, in a dilute solution at equilibrium. It's summed over the listed forms that bind, each by its number of orientations, and has no vibrational or magnetic entropy, so it's good only to an order of magnitude at best. It's less sure where a lone guest rattles on its site, as F does in Cu, whose 24 orientations could as well count as one. The guests may not move fast enough to reach it.", "log10_at_100_°C": {"r²SCAN": 2.5, "PBEsol": 2.3, "RPBE": 2.3}, "log10_at_400_°C": {"r²SCAN": 1.7, "PBEsol": 1.7, "RPBE": 1.7}}, "atoms_near_r²SCAN's_lowest_pair_Å": "Ti 0.00 0.00 0.00; Ti 0.00 -3.85 0.00; Al 2.01 -1.93 0.00; Al -2.01 -1.93 0.00; Al 0.00 -1.93 2.01; Al 0.00 -1.93 -2.01; Al 1.98 0.06 1.98; Al -1.98 0.06 1.98; Al 1.98 -3.91 1.98; Al 1.98 0.06 -1.98; Al -1.98 -3.91 1.98; Al -1.98 0.06 -1.98; Al 1.98 -3.91 -1.98; Al -1.98 -3.91 -1.98; Al 1.97 2.03 0.00; Al -1.97 2.03 0.00; Al 1.97 -5.88 0.00; Al 0.00 2.03 1.97; Al -1.97 -5.88 0.00; Al 0.00 -5.88 1.97; Al 0.00 2.03 -1.97; Al 0.00 -5.88 -1.97", "run_times": ["a reference's energy against its size, by r²SCAN in VASP (1 atoms): 53 s on 32 vCPUs (AMD EPYC).", "a reference's energy against its size, by PBEsol in VASP (1 atoms): 31 s on 32 vCPUs (AMD EPYC).", "a reference's energy against its size, by RPBE in VASP (1 atoms): 35 s on 32 vCPUs (AMD EPYC).", "a relaxation by r²SCAN at the quick settings, in VASP, 5 runs (108 atoms): 159 to 1,038 s each on 32 vCPUs (AMD EPYC).", "the strained host, for its stiffness, by r²SCAN in VASP, 6 runs (1 atoms): 191 to 357 s each on 32 vCPUs (AMD EPYC).", "tests of the perfect cell for a distortion and a moment, by r²SCAN in VASP (108 atoms): 1,274 s on 32 vCPUs (AMD EPYC).", "a single point by r²SCAN at the final settings, and on a denser mesh with its density held, in VASP, 5 runs (108 atoms): 984 to 5,137 s each on 32 vCPUs (AMD EPYC, Intel Xeon).", "a search with the learned potential PET-MAD, 2 runs: 35 to 39 s each on 8 vCPUs (Intel Xeon).", "a single point by PBEsol at the final settings, in VASP, 5 runs (108 atoms): 220 to 2,629 s each on 32 vCPUs (AMD EPYC, Intel Xeon).", "a single point by RPBE at the final settings, in VASP, 5 runs (108 atoms): 363 to 2,946 s each on 32 vCPUs (AMD EPYC, Intel Xeon)."]}